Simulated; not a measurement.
{"formula": "Ba8Al10O5(BO3)12", "space_group": "P-1", "property": "point defect", "of": {"defect": "Cr on Al's site", "site": ["Al", "2i", 0.3973, 0.3659, 0.1866]}, "method": {"name": "r²SCAN supercell at one k-point, searched from several starting structures in PBEsol, corrected for its size, and set against HSE06's band edges", "program": "VASP 6.6.1, with our DFT code for the band edges and the permittivity, and pydefect 0.10.1 for the correction", "known_error": "Twenty-nine levels of Ti to Cu, nearly all in tetrahedral semiconductors, were 0.2 eV from measured ones on average, but both in gaps of over 3.5 eV were 0.8 too high; formation energies were 0.5 eV off for Schottky and Frenkel pairs, nearly all in halides, and a like calculation of neutral oxygen vacancies was 0.8 eV off."}, "notes": ["Charges from +3 to −3 were calculated, in a supercell of 71 atoms whose images lie 9.3 Å apart. There, at one mean-value k-point, away from Γ, VASP relaxed 44 defect structures with PBEsol, and then, with r²SCAN, the best at each charge that the defect held. A relaxation stops, often at its first step in the second functional, once it is predicted to gain under 4 meV more in the first or 8 meV in the second, and that gain is counted. One that runs out of steps may have up to 50 meV left. The size correction (after Kumagai and Oba) uses a static permittivity of 7.8 to 8.7 by axis. Of two sites it is on the one that is lowest at a charge of +3, by 0.31 eV in PBEsol. Its other charges were started only there, and on another site its levels may differ. Of the five sites that Al has, only three were calculated.", "Only the nearest neighbours are listed, so longer bonds may be left out.", "The remaining notes are on the crystal's structure and ground state.", "The gap in r²SCAN is typically 20 to 30% too narrow, by our tests."], "caution": "Some of these results are doubtful; see the notes after them.", "values": {"stable_charges": null, "transition_levels": null, "formation_energy_with_fermi_level_at_valence_band_top_eV": null, "formation_energy_with_fermi_level_in_mid_gap_eV": null}, "structure": {"cell": {"a": 9.255, "b": 9.823, "c": 11.109, "alpha": 76.17, "beta": 73.37, "gamma": 78.04}, "sites": [["Ba", "2i", 0.2764, 0.448, 0.8558], ["Ba", "2i", 0.2891, 0.5565, 0.443], ["Ba", "2i", 0.2897, 0.072, 0.4465], ["Ba", "2i", 0.3041, 0.9251, 0.8476], ["Al", "2i", 0.0481, 0.1605, 0.0073], ["Al", "2i", 0.0797, 0.292, 0.7068], ["Al", "2i", 0.0839, 0.7888, 0.7035], ["Al", "2i", 0.3696, 0.863, 0.2045], ["Al", "2i", 0.3973, 0.3659, 0.1866], ["B", "2i", 0.0605, 0.9243, 0.3369], ["B", "2i", 0.0685, 0.426, 0.3344], ["B", "2i", 0.3195, 0.151, 0.0915], ["B", "2i", 0.3823, 0.6585, 0.0601], ["B", "2i", 0.401, 0.2154, 0.6562], ["B", "2i", 0.4035, 0.7153, 0.645], ["O", "1a", 0, 0, 0], ["O", "2i", 0.0344, 0.562, 0.3595], ["O", "2i", 0.0372, 0.0622, 0.3529], ["O", "2i", 0.053, 0.6355, 0.6663], ["O", "2i", 0.0594, 0.1353, 0.6659], ["O", "2i", 0.0593, 0.2857, 0.8665], ["O", "2i", 0.0746, 0.7686, 0.8643], ["O", "2i", 0.2041, 0.8472, 0.3304], ["O", "2i", 0.214, 0.3568, 0.3209], ["O", "2i", 0.2408, 0.1173, 0.0185], ["O", "2i", 0.2741, 0.3138, 0.6346], ["O", "2i", 0.2756, 0.8153, 0.6274], ["O", "2i", 0.3243, 0.2898, 0.0887], ["O", "2i", 0.3624, 0.7981, 0.0747], ["O", "2i", 0.3814, 0.554, 0.1672], ["O", "2i", 0.3953, 0.0429, 0.1674], ["O", "2i", 0.4039, 0.6351, 0.939], ["O", "2i", 0.4217, 0.5838, 0.6215], ["O", "2i", 0.4371, 0.0916, 0.6162], ["O", "2i", 0.4831, 0.2482, 0.7308], ["O", "2i", 0.4957, 0.2475, 0.3013]], "relaxed_in": "r²SCAN", "starting_structure": "a calculated one from the Materials Project"}, "ground_state": {"method": "r²SCAN", "program": "our DFT code", "energy_above_hull_meV_per_atom": 0, "magnetic_order": "none"}, "notes_on_the_results": {"notes": ["The band edges are HSE06's, by our DFT code, 6.2 eV apart. Aligned by the mean electrostatic potential, HSE06's valence-band top lies 0.87 eV below r²SCAN's, and its conduction-band bottom 0.28 eV above r²SCAN's, whose gap is 5.10 eV with the supercell's settings. Unless it is said below, a deep level stays put while those edges move, so its depth changes by that edge's shift.", "The defect's levels aren't settled, since at a charge of +2 a run didn't finish or didn't settle.", "The study goes on without counting those runs of the defect, so none of the numbers below is settled. As the Fermi level rises through the gap, the defect's charge goes from +2 to +1, then 0, then −1. (+2/+1) lies 0.57 eV above the valence-band top and 5.68 eV below the conduction-band bottom. (+1/0) lies 2.14 eV above the valence-band top and 4.11 eV below the conduction-band bottom. (0/−1) lies 4.68 eV above the valence-band top and 1.57 eV below the conduction-band bottom.", "At a charge of +2, with one unpaired electron and 83% of the atoms' spin on one Cr, it has 5 O at 1.73 to 1.87 Å, where Al had 5 O at 1.79 to 1.97 Å. At a charge of +1, with two unpaired electrons and 91% of the atoms' spin on one Cr, it has 5 O at 1.78 to 1.96 Å, where Al had 5 O at 1.79 to 1.97 Å. At a charge of 0, with three unpaired electrons and 97% of the atoms' spin on one Cr, it has 6 O at 1.91 to 2.22 Å, where Al had 5 O at 1.79 to 1.97 Å, and lies 0.3 Å off the site, and one O atom has moved 0.7 Å towards the defect's site. At a charge of −1, with four unpaired electrons and 97% of the atoms' spin on one Cr, it has 5 O at 2.00 to 2.19 Å, where Al had 5 O at 1.79 to 1.97 Å.", "Formation energy, not settled: 0.69 eV with the Fermi level in mid-gap (−2.02 eV at the valence-band top and −0.88 eV at the conduction-band bottom), under the conditions of growth that favour the defect most, with chemical potentials, counted from the elements at 0 K, of −0.06 eV for Cr and −2.34 eV for Al, in equilibrium with solid Ba₆Al₄(B₆O₁₃)(B₆O₁₄)(BO₃)₂, solid Cr₂O₃ from the Materials Project and solid Ba₃Cr(BO₃)₃ (structure by analogy). Where the energy is below zero, the defect would form until it had moved the Fermi level.", "At a charge of +1 the defect can capture an electron from the conduction-band bottom, which frees 4.11 eV. Its luminescence isn't settled, since its levels aren't, so these numbers are only for information. The atoms then move, by 6.5 amu^½ Å in mass-weighted distance, and give 1.59 eV to phonons, so the emission peaks at 2.52 eV. Of that relaxation, 0.47 eV is the correction for the cell's size, mostly for the ions' polarisation beyond it. The motion and its forces are only those within the cell. By the forces that set off that motion, the phonons' mean energy is 91 meV, and so the Huang–Rhys factor is 17. That makes the band 0.89 eV wide at half its height in the cold, and 0.92 eV at 300 K. The two states' parabolas cross 1.00 eV up, which is the classical barrier to capture without light. Any error in HSE06's gap passes into these energies.", "At a charge of +3 and +2 at least one starting structure didn't settle, or rearranged the whole cell, and is left out. It didn't settle on every site, so a lower one may have been missed. Where Cr has a partly filled d or f shell, its levels are less sure, since r²SCAN misplaces such a shell. At a charge of +3 a state with two unpaired electrons lay lowest in PBEsol, but had some of its charge in a band. So the one that was kept, with no unpaired electrons, may be an excited state, and that charge more stable than it seems."]}, "run_times": {"this_property": ["Our DFT code, r²SCAN single point (71 atoms, 12 k-points): 17 s on 16 vCPUs (AMD EPYC).", "Our DFT code, HSE06 single point with band energies (71 atoms, 6 k-points, bands at 3 k-points): 6.1 min on 32 vCPUs (AMD EPYC).", "Our DFT code, r²SCAN single point with band energies (71 atoms, 36 k-points, bands at 4 k-points): 32 s on 16 vCPUs (AMD EPYC).", "Our DFT code, r²SCAN DFPT Γ-point phonons, permittivity and Born charges with their ground state (71 atoms, 12 k-points, further k-points of its own for the field's response): 5.9 min on 16 vCPUs (AMD EPYC).", "pydefect, finite-size charge corrections, 46 runs: 2 to 3 s each on 4 vCPUs, summing to 1.7 min.", "Its runs, timed or not, include those on the perfect crystal, and any on an element, but not those behind its hull of competing phases."]}}